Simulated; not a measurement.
{"formula": "Er2Rh3Si", "space_group": "R-3m", "property": "surface energy and work function", "of": {"face": "(0 1 -1 2)", "terminations": ["Er, with 2 Rh at 0.88 Å beneath it as cut", "RhSi, with Er at 0.95 Å beneath it as cut"]}, "method": {"name": "r²SCAN on a slab", "program": "our DFT code", "known_error": "In our r²SCAN tests, work functions were 0.2 eV too low on average and up to 0.7 (37 faces of 16 crystals), and five elements' mean surface energies within 21% of measurement; compounds' are untested."}, "notes": ["The surface stress is rough: in our test on one face of a metal, it went from 0.8 to 1.9 N/m with the mesh and the thickness.", "The cut breaks 25.5 Er–Rh (2.82 to 3.14 Å), 10.9 Er–Si (3.22 Å), 7.3 Er–Er (2.98 to 3.30 Å), 7.3 Rh–Rh (2.76 Å) and 7.3 Rh–Si (2.49 Å) bonds per nm², for the two new faces together.", "The slab's two sides differ, so its energy and stress are their means, and any pair of numbers is in the order of the terminations.", "The slab is bare and stoichiometric. A learned potential (PET-OMat) chose its cut and starting positions, from which r²SCAN relaxed it, with its middle held. A reconstruction may have been missed, and no other thickness was tried.", "The remaining notes are on the crystal's structure and ground state.", "Er is calculated as trivalent, with its 4f electrons held in the core, so their moment and levels are left out. Its PAW file is pslibrary's, regenerated with an added f projector that was set by agreement with VASP."], "structure": {"cell": {"a": 5.521, "c": 11.462}, "sites": [["Er", "6c", 0, 0, 0.3701], ["Rh", "9d", 0.5, 0, 0.5], ["Si", "3a", 0, 0, 0]], "relaxed_in": "r²SCAN", "starting_structure": "a calculated one from the Materials Project", "slab": {"atoms": 24, "thickness_A": 14.7, "surface_cell": {"a": 4.98, "b": 5.52, "gamma": 90.0}}}, "values": {"mean_surface_energy_J_per_m2": 1.7, "work_function_eV": [3.3, 4.14], "mean_tensile_surface_stress_averaged_over_directions_N_per_m": 2.5, "outer_atoms_move_out_from_slab_middle_A": [{"Er": -0.07}, {"Rh": -0.12, "Si": -0.22}]}, "ground_state": {"method": "r²SCAN", "program": "our DFT code", "energy_above_hull_meV_per_atom": 10, "magnetic_order_without_4f_moments": "none"}, "notes_on_the_results": {"notes": ["Another cut of this face gives 1.69 J/m²."]}, "run_times": {"this_property": ["The learned potential PET-OMat, first guess at the structure, which DFT may not use (6 atoms): 19 s on 4 vCPUs (Intel Xeon).", "The learned potential PET-OMat, screening and relaxations of candidate slabs, 3 runs (at most 112 atoms): from 50 s (1 face) to 2.4 min (12 faces) on 16 vCPUs (AMD EPYC), summing to 4.3 min.", "Our DFT code, r²SCAN relaxation in a fixed cell, 6 runs (cell with vacuum): from 40 s (24 atoms, 49 k-points, 6 steps) to 4.2 min (48 atoms, 28 k-points, 7 steps) on 16 vCPUs, summing to 10 min.", "Our DFT code, r²SCAN single point, 9 runs: from 19 s (24 atoms, 100 k-points, cell with vacuum) to 2.0 min (48 atoms, 66 k-points, cell with vacuum) on 16 vCPUs, summing to 8.4 min.", "Our DFT code, r²SCAN single point, 3 runs (6 atoms): from 38 s (1,700 k-points) to 69 s (1,980 k-points) on 4 vCPUs (AMD EPYC), summing to 2.5 min.", "Together these used 6.3 vCPU-hours.", "These runs were for 6 cuts of its faces together."]}}